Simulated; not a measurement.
{"formula": "C5H12CdCl3N", "space_group": "Cc", "property": "spin–orbit splittings at the band edges", "method": {"name": "r²SCAN with spin–orbit coupling", "program": "dft", "known_error": "In our tests on 11 semiconductors with no atom heavier than tellurium, r²SCAN's split-off energies were typically 5% under the measured ones (in Carrier and Wei, arXiv:cond-mat/0403409), while its gaps are usually too narrow, and its spin splittings have had only one test against measurement (Sakano et al., arXiv:1205.3005)."}, "notes": ["The bands, and so the gap, were made self-consistent with spin–orbit coupling, with no atom moved.", "The remaining notes are on the crystal's structure and ground state.", "The gap in r²SCAN+rVV10 is typically 20 to 30% too narrow, by our tests."], "caution": "The crystal's structure or ground state is in some doubt; see the notes after the results.", "structure": {"cell": {"a": 7.342, "b": 18.933, "c": 6.63, "beta": 94.51}, "sites": [["N", "4a", 0, 0.0873, 0.0084], ["H", "4a", 0.0281, 0.2566, 0.4326], ["H", "4a", 0.0224, 0.0749, 0.8616], ["H", "4a", 0.1267, 0.0885, 0.0869], ["H", "4a", 0.1496, 0.1931, 0.8883], ["H", "4a", 0.172, 0.1933, 0.3306], ["H", "4a", 0.1912, 0.2957, 0.0993], ["H", "4a", 0.2576, 0.2939, 0.746], ["H", "4a", 0.273, 0.3501, 0.4343], ["H", "4a", 0.3742, 0.3696, 0.8378], ["H", "4a", 0.4239, 0.453, 0.5634], ["H", "4a", 0.4531, 0.2599, 0.2988], ["H", "4a", 0.4552, 0.1899, 0.5999], ["Cd", "4a", 0.4639, -0.0003, 0.3587], ["C", "4a", 0.0218, 0.2159, 0.9333], ["C", "4a", 0.0478, 0.2248, 0.2987], ["C", "4a", 0.0603, 0.269, 0.1072], ["C", "4a", 0.3848, 0.3234, 0.7407], ["C", "4a", 0.4045, 0.3428, 0.5196], ["Cl", "4a", 0.2197, 0.4564, 0.1298], ["Cl", "4a", 0.2238, 0.0587, 0.5888], ["Cl", "4a", 0.4414, 0.1079, 0.1099]], "relaxed_in": "r²SCAN+rVV10", "starting_structure": "a measured one from the Crystallography Open Database"}, "values": {"r²SCAN_gap_without_the_coupling_eV": 4.87, "r²SCAN_gap_with_the_coupling_eV": 4.87, "valence_top_at": "Γ", "conduction_bottom_at": "Γ", "valence_spin_splitting_meV": 1, "valence_spin_splitting_coefficient_α_eV_Å": "under 0.05", "conduction_spin_splitting_meV": 0, "conduction_spin_splitting_coefficient_α_eV_Å": "under 0.05"}, "ground_state": {"method": "r²SCAN+rVV10", "program": "dft", "energy_above_hull_meV_per_atom": 54, "magnetic_order": "none"}, "notes_on_the_results": {"notes": ["Without the coupling, neither edge is a threefold level that lies clear of the other bands, so no split-off energy is given.", "Spins at the valence edge: the band's two branches lie within 1 meV of each other. Near Γ they have no splitting that is linear in k, or one with a coefficient under 0.05 eV Å. The fit gives about 0.010, which is too small to be resolved here.", "Spins at the conduction edge: the band's two branches lie within 1 meV of each other. Near Γ they have no splitting that is linear in k, or one with a coefficient under 0.05 eV Å.", "The remaining notes are on the crystal's structure and ground state.", "Its volume ends 7% smaller than in the measured structure from which it began. The calculation leaves out thermal and zero-point expansion.", "Learned potentials relaxed some other structures of this formula and put them higher, and DFT didn't calculate them, so one may still be lower."]}, "run_times": {"this_property": ["r²SCAN single point (44 atoms, 24 k-points): 24 s on 4 vCPUs (AMD EPYC).", "r²SCAN single point (44 atoms, 90 k-points): 21 s on 16 vCPUs (AMD EPYC).", "r²SCAN single point with band energies, 2 runs (44 atoms, 24 k-points): 11 s (bands at 5 k-points) and 30 s (bands at 80 k-points) on 16 vCPUs (AMD EPYC).", "r²SCAN+SOC single point with band energies (44 atoms, 24 k-points, with a search for the band edges over many further k-points): 3.2 min on 16 vCPUs (AMD EPYC).", "Together these used 70 vCPU-minutes."]}}